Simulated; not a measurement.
{"formula": "C22H24O2", "space_group": "P-1", "property": "spin–orbit splittings at the band edges", "method": {"name": "r²SCAN with spin–orbit coupling", "program": "dft", "known_error": "In our tests on 11 semiconductors with no atom heavier than tellurium, r²SCAN's split-off energies were typically 5% under the measured ones (in Carrier and Wei, arXiv:cond-mat/0403409), while its gaps are usually too narrow, and its spin splittings have had only one test against measurement (Sakano et al., arXiv:1205.3005)."}, "notes": ["The bands, and so the gap, were made self-consistent with spin–orbit coupling, with no atom moved.", "The crystal has an inversion, which with time reversal keeps every level twofold, so no band's spins are split.", "Coordinates of k are in the reciprocal axes of the conventional cell.", "The remaining notes are on the crystal's structure and ground state.", "In a crystal of molecules, the gap in r²SCAN+rVV10 was typically 35 to 45% narrower than by G₀W₀ in our tests."], "values": {"r²SCAN_gap_without_the_coupling_eV": 2.38, "r²SCAN_gap_with_the_coupling_eV": 2.38, "valence_top_at": "near k = (0.46, −0.5, 0.42)", "conduction_bottom_at": "zone-boundary point k = (0.5, 0, 0)", "valence_spin_splitting_meV": 0, "valence_spin_splitting_coefficient_α_eV_Å": 0, "conduction_spin_splitting_meV": 0, "conduction_spin_splitting_coefficient_α_eV_Å": 0}, "structure": {"cell": {"a": 5.897, "b": 7.956, "c": 9.963, "alpha": 107.98, "beta": 104.49, "gamma": 102.08}, "sites": [["C", "2i", 0.0456, 0.49, 0.293], ["C", "2i", 0.0758, 0.7708, 0.9554], ["C", "2i", 0.162, 0.9682, 0.7663], ["C", "2i", 0.165, 0.6798, 0.8279], ["C", "2i", 0.22, 0.0819, 0.6909], ["C", "2i", 0.2419, 0.8118, 0.753], ["C", "2i", 0.3606, 0.043, 0.5988], ["C", "2i", 0.3788, 0.6148, 0.8926], ["C", "2i", 0.3826, 0.7735, 0.6604], ["C", "2i", 0.4142, 0.1638, 0.5165], ["C", "2i", 0.4424, 0.8867, 0.584], ["H", "2i", 0.0192, 0.4356, 0.6199], ["H", "2i", 0.0319, 0.674, 0.0096], ["H", "2i", 0.0914, 0.1948, 0.0852], ["H", "2i", 0.0498, 1.0013, 0.8354], ["H", "2i", 0.1139, 0.5853, 0.2423], ["H", "2i", 0.199, 0.4492, 0.3459], ["H", "2i", 0.1553, 0.2015, 0.7009], ["H", "2i", 0.2183, 0.8971, 0.0405], ["H", "2i", 0.3165, 0.5221, 0.9463], ["H", "2i", 0.4429, 0.5378, 0.8064], ["H", "2i", 0.4423, 0.6508, 0.6414], ["H", "2i", 0.4664, 0.2679, 0.022], ["O", "2i", 0.3429, 0.3003, 0.531]], "relaxed_in": "r²SCAN+rVV10", "starting_structure": "a measured one from the Crystallography Open Database"}, "ground_state": {"method": "r²SCAN+rVV10", "program": "dft", "energy_above_hull_meV_per_atom": 121, "magnetic_order": "none"}, "notes_on_the_results": {"notes": ["Without the coupling, neither edge is a threefold level that lies clear of the other bands, so no split-off energy is given.", "The remaining notes are on the crystal's structure and ground state.", "Its volume ends 6% smaller than in the measured structure from which it began. The calculation leaves out thermal and zero-point expansion."]}, "run_times": {"this_property": ["r²SCAN single point, 2 runs (48 atoms): 6 s (36 k-points) and 20 s (120 k-points) on 16 vCPUs (AMD EPYC).", "r²SCAN single point with band energies, 3 runs (48 atoms, 36 k-points): from 7 s (bands at 15 k-points) to 14 s (bands at 117 k-points) on 16 vCPUs, summing to 32 s.", "r²SCAN+SOC single point with band energies (48 atoms, 36 k-points, with a search for the band edges over many further k-points): 20 s on 16 vCPUs (AMD EPYC).", "Together these used 21 vCPU-minutes."]}}